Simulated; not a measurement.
{"material": "In on InGaP₂(001)", "family": "semiconductors under one contact", "design": {"semiconductor": "InGaP2", "face": "(001)", "contact": "In"}, "name": "In on InGaP₂(001)", "semiconductor": "InGaP2", "semiconductor_face": "(001)", "contact": "In", "contact_structure": "body-centred tetragonal", "contact_space_group": "I4/mmm", "spin": "none, so any magnetic order is left out", "terminating_element": null, "segregated_element": null, "method": "Periodic cells of alternating semiconductor and contact, each with two interfaces and its own orientation of the contact, which takes the strain. The learned potential PET-MAD chose each cell's endings and arrangement. Our DFT code then relaxed all but the semiconductor's middle in r²SCAN (PAW, 480 eV). A barrier joins r²SCAN's Fermi level to the bulk's HSE06 band edges through the electrostatic potential in that middle, with spin–orbit coupling in the valence edge. It and the interface energy are means of the cell's two interfaces. The interface energy is against the bulk semiconductor and the strained contact, whose strain energy is the learned potential's, at the chemical potentials given, which are in the middle of any range that is left free, and against the pure element for any added atoms. That with no reservoir has each cell at the potentials that favour it least, of those that the two crystals allow with the difference between the two mixed elements held as given. A relaxation has settled once its forces are under 0.12 eV/Å and the next step promises under 0.03 eV, or once they are under 0.35 eV/Å and two steps have gained under 0.03 eV.", "check_against_measurements": {"summary": "The calculated electron barriers were compared with 84 published values, for cleanly laid metals and a few silicides on 16 semiconductors, and their difference between two semiconductors under one contact was 0.42 eV off (root mean square), or 0.38 eV without two partly finished cases. Diamond, SiC, GaN and ZnO were then set aside, as their barriers had been 0.6 to 1.2 eV off in separate checks of changing the contact, and on the other eleven it was 0.30 eV off, against 0.58 eV for predicting none, with barriers that were 0.16 eV too low on average, and nearly 0.4 eV on ZnS, ZnTe and CdTe. The difference between two contacts on one III–V crystal was worse than predicting none, and so was that between two nitrides or other such compounds on Si or Ge. On Ge, counting a later comparison, six of the seven contacts that were calculated under 0.35 eV measure 0.49 to 0.60. The ordered alloys, InAs, GaSb, AlSb, AlP, BP, BAs, BeTe, CdSe, the polar faces of CdS, compound contacts on any of these but Si and Ge, hole barriers, interface energies and the effect of changing the face are unchecked.", "properties": {"electron barrier": {"bar": "missed, with an error in a change of 0.42 eV, against a bar of 0.40 and 1.50 for predicting no change, once two partly finished cases are counted", "least_change_taken_as_resolved": "0.45 eV"}}, "failed": {"a barrier's change between two contacts on one III–V crystal": "an error in a change of 0.22 eV, against a bar of 0.40 and 0.17 for predicting no change", "a barrier's change between two nitrides or other such compounds on Si or Ge": "an error in a change of 0.36 eV, against a bar of 0.40 and 0.26 for predicting no change"}}, "notes": ["every interface is clean and at 0 K; the search lets the outer 3 to 4 Å of each crystal mix, which for a reactive metal can take up most or all of the contact, as that may be only 11 Å thick", "the search is short and can miss the lowest arrangement, and the barriers have no image lowering or band bending", "the k-mesh is shifted to leave out the zone's centre, so states at a band's very edge aren't sampled; a negative barrier means that the Fermi level lies in the band, and its size is rough", "VASP supplied the band edges' small steps from the k-mesh to the true extrema, and the spin–orbit shift", "the two mixed elements' chemical potentials differ as the energies of formation of InP and GaP do, or as nearly as the contact allows", "InGaP₂ is an ordered crystal, which stands for the alloy with equal parts"], "caution": "Some of these results are doubtful; see the notes after them.", "electron_barrier_eV": 0.94, "hole_barrier_eV": 0.79, "hse06_band_gap_eV": 1.73, "interface_energy_J_per_m2": 0.42, "interface_energy_with_no_reservoir_J_per_m2": 0.42, "values_are": "means over the cells", "cells_without_a_result": 0, "barrier_standard_error_eV": 0.07, "barrier_standard_error_is": "from the 0.14 eV by which such a contact's cells usually scatter", "chemical_potentials_against_the_elements_eV": {"In": 0.0, "Ga": -0.3, "P": -0.7}, "cells": [{"contact_face": "(101)", "contact_strains_percent": [2.4, -2.9], "area_angstrom2": 48.0, "formula": "Ga12In41P24", "electron_barrier_eV": 0.93, "hole_barrier_eV": 0.81, "interface_energy_J_per_m2": 0.41, "k_mesh": [6, 4, 1], "largest_force_eV_per_angstrom": 0.038, "relaxation_settled": true, "thickest_mixed_layer_angstrom": 0.0, "contact_atoms": 28, "contact_atoms_over_3.6_angstrom_from_the_semiconductors": 20, "structure_from_the_learned_potential": {"lattice_angstrom": [[4.002, 4.002, 0.0], [-8.004, 4.002, 0.0], [-4.435, 1.648, 39.797]], "species": ["In", "In", "In", "In", "In", "In", "In", "In", "In", "In", "In", "P", "P", "P", "Ga", "Ga", "Ga", "P", "P", "P", "In", "In", "In", "P", "P", "P", "Ga", "Ga", "Ga", "P", "P", "P", "In", "In", "In", "P", "P", "P", "Ga", "Ga", "Ga", "P", "P", "P", "In", "In", "In", "P", "P", "P", "Ga", "Ga", "Ga", "P", "P", "P", "In", "In", "In", "In", "In", "In", "In", "In", "In", "In", "In", "In", "In", "In", "In", "In", "In", "In", "In", "In", "In"], "cartesian_positions_angstrom": [[-3.447, 2.936, -14.384], [-5.937, 5.681, -14.318], [-0.926, 0.788, -14.369], [-0.331, 3.907, -14.261], [-2.804, 6.313, -14.185], [-5.268, 3.922, -12.008], [1.568, 3.944, -11.949], [-2.17, 4.135, -11.871], [-5.999, 5.901, -9.95], [-1.999, 1.992, -9.957], [-1.996, 6.148, -9.835], [-0.003, 1.979, -8.369], [-4.026, 6.026, -8.33], [-3.971, 2.009, -8.326], [-3.986, 4.009, -7.015], [-0.015, 0.012, -7.012], [0.006, 3.994, -7.04], [-6.001, 4.004, -5.721], [1.993, 4.0, -5.713], [-1.986, 4.001, -5.718], [-2.001, 6.003, -4.164], [2.001, 2.001, -4.164], [-2.001, 2.001, -4.164], [-4.002, 2.001, -2.616], [-4.002, 6.003, -2.616], [0.0, 2.001, -2.616], [-4.002, 4.002, -1.308], [0.0, 0.0, -1.308], [0.0, 4.002, -1.308], [-6.003, 4.002, 0.0], [2.001, 4.002, 0.0], [-2.001, 4.002, 0.0], [-2.001, 6.003, 1.549], [2.001, 2.001, 1.549], [-2.001, 2.001, 1.549], [-4.002, 2.001, 3.098], [-4.002, 6.003, 3.098], [0.0, 2.001, 3.098], [-4.002, 4.002, 4.406], [0.0, 0.0, 4.406], [0.0, 4.002, 4.406], [-6.001, 4.0, 5.713], [2.0, 3.997, 5.709], [-2.0, 3.992, 5.715], [-1.998, 5.999, 7.259], [1.997, 2.002, 7.263], [-2.006, 1.99, 7.268], [-4.001, 6.003, 8.808], [-0.002, 1.979, 8.82], [-0.005, 5.995, 8.822], [-4.01, 4.011, 10.112], [-0.004, 3.978, 10.116], [-7.992, 3.987, 10.14], [1.997, 3.961, 11.426], [-2.02, 4.011, 11.433], [-5.978, 3.99, 11.468], [-2.148, 1.984, 12.945], [-5.994, 5.99, 13.054], [-1.907, 5.986, 13.055], [-0.133, 2.109, 14.975], [-3.953, 6.427, 15.05], [0.067, 5.251, 15.109], [-2.343, 2.744, 17.32], [0.027, 0.3, 17.385], [-4.858, 4.872, 17.416], [-1.728, 5.863, 17.432], [0.992, 3.444, 17.488], [-4.062, 3.129, 20.062], [-0.841, 3.998, 20.072], [1.527, 1.606, 20.135], [-3.354, 6.381, 20.066], [2.381, 4.867, 20.096], [0.412, 5.505, 22.815], [-0.447, 2.335, 22.895], [-6.017, 3.873, 22.705], [-2.833, 4.736, 22.74], [2.723, 3.098, 22.858]]}, "structure_relaxed_in_r2scan": {"lattice_angstrom": [[4.002, 4.002, 0.0], [-8.004, 4.002, 0.0], [-4.736, 2.355, 40.084]], "species": ["In", "In", "In", "In", "In", "In", "In", "In", "In", "In", "In", "P", "P", "P", "Ga", "Ga", "Ga", "P", "P", "P", "In", "In", "In", "P", "P", "P", "Ga", "Ga", "Ga", "P", "P", "P", "In", "In", "In", "P", "P", "P", "Ga", "Ga", "Ga", "P", "P", "P", "In", "In", "In", "P", "P", "P", "Ga", "Ga", "Ga", "P", "P", "P", "In", "In", "In", "In", "In", "In", "In", "In", "In", "In", "In", "In", "In", "In", "In", "In", "In", "In", "In", "In", "In"], "cartesian_positions_angstrom": [[-3.46, 2.888, -14.395], [-5.921, 5.808, -14.295], [-0.853, 0.808, -14.293], [-0.381, 3.879, -14.362], [-2.818, 6.312, -14.196], [-5.171, 4.014, -12.036], [1.378, 4.015, -11.951], [-2.061, 4.111, -11.902], [-6.03, 5.949, -9.962], [-2.024, 2.002, -9.912], [-1.996, 6.178, -9.885], [-0.01, 1.982, -8.347], [-4.029, 6.041, -8.354], [-4.004, 2.017, -8.307], [-4.0, 4.026, -7.024], [-0.017, 0.007, -7.01], [-0.008, 4.0, -7.03], [-6.007, 4.008, -5.718], [1.987, 4.001, -5.711], [-2.003, 4.005, -5.716], [-2.001, 6.003, -4.164], [2.001, 2.001, -4.164], [-2.001, 2.001, -4.164], [-4.002, 2.001, -2.616], [-4.002, 6.003, -2.616], [0.0, 2.001, -2.616], [-4.002, 4.002, -1.308], [0.0, 0.0, -1.308], [0.0, 4.002, -1.308], [-6.003, 4.002, 0.0], [2.001, 4.002, 0.0], [-2.001, 4.002, 0.0], [-2.001, 6.003, 1.549], [2.001, 2.001, 1.549], [-2.001, 2.001, 1.549], [-4.002, 2.001, 3.098], [-4.002, 6.003, 3.098], [0.0, 2.001, 3.098], [-4.002, 4.002, 4.406], [0.0, 0.0, 4.406], [0.0, 4.002, 4.406], [-6.002, 4.002, 5.71], [2.0, 3.998, 5.708], [-2.001, 3.992, 5.712], [-1.997, 5.998, 7.25], [2.002, 2.0, 7.26], [-2.004, 1.989, 7.263], [-3.994, 5.998, 8.799], [-0.0, 1.983, 8.81], [-0.006, 5.99, 8.81], [-3.999, 4.001, 10.098], [-0.012, 3.981, 10.11], [-7.988, 3.986, 10.118], [1.997, 3.973, 11.393], [-2.021, 4.005, 11.433], [-5.972, 3.986, 11.434], [-2.107, 1.973, 12.955], [-5.997, 5.995, 13.002], [-1.964, 5.998, 13.044], [-0.093, 1.974, 15.015], [-3.998, 6.538, 15.038], [0.046, 5.155, 15.064], [-2.331, 2.612, 17.393], [0.065, 0.245, 17.503], [-4.813, 4.708, 17.313], [-1.784, 5.734, 17.332], [0.998, 3.401, 17.481], [-4.053, 3.222, 20.141], [-0.811, 4.021, 20.044], [1.555, 1.627, 20.212], [-3.267, 6.412, 20.087], [2.358, 4.902, 20.217], [0.414, 5.524, 22.889], [-0.401, 2.404, 22.906], [-6.036, 3.826, 22.805], [-2.78, 4.679, 22.8], [2.799, 3.094, 22.866]]}}, {"contact_face": "(101)", "contact_strains_percent": [4.7, -5.1], "area_angstrom2": 48.0, "formula": "Ga12In41P24", "electron_barrier_eV": 0.93, "hole_barrier_eV": 0.8, "interface_energy_J_per_m2": 0.41, "k_mesh": [6, 4, 1], "largest_force_eV_per_angstrom": 0.057, "relaxation_settled": true, "thickest_mixed_layer_angstrom": 0.0, "contact_atoms": 28, "contact_atoms_over_3.6_angstrom_from_the_semiconductors": 20, "structure_from_the_learned_potential": {"lattice_angstrom": [[4.002, 4.002, 0.0], [-8.004, 4.002, 0.0], [-2.939, -2.204, 39.793]], "species": ["In", "In", "In", "In", "In", "In", "In", "In", "In", "In", "In", "P", "P", "P", "Ga", "Ga", "Ga", "P", "P", "P", "In", "In", "In", "P", "P", "P", "Ga", "Ga", "Ga", "P", "P", "P", "In", "In", "In", "P", "P", "P", "Ga", "Ga", "Ga", "P", "P", "P", "In", "In", "In", "P", "P", "P", "Ga", "Ga", "Ga", "P", "P", "P", "In", "In", "In", "In", "In", "In", "In", "In", "In", "In", "In", "In", "In", "In", "In", "In", "In", "In", "In", "In", "In"], "cartesian_positions_angstrom": [[-0.55, 5.084, -14.389], [1.952, 2.319, -14.265], [-3.648, 4.125, -14.328], [-3.036, 7.225, -14.346], [-1.204, 1.676, -14.18], [1.18, 4.098, -11.993], [-5.455, 4.051, -11.932], [-1.932, 3.859, -11.87], [2.005, 2.105, -9.965], [-1.997, 6.016, -9.955], [-2.005, 1.844, -9.825], [-3.998, 6.039, -8.37], [0.031, 1.985, -8.334], [-0.031, 6.002, -8.318], [-4.003, 4.022, -7.04], [0.021, -0.002, -7.012], [-0.011, 4.001, -7.013], [-5.989, 4.005, -5.712], [2.006, 4.0, -5.721], [-2.01, 4.001, -5.719], [-2.001, 6.003, -4.164], [2.001, 2.001, -4.164], [-2.001, 2.001, -4.164], [-4.002, 2.001, -2.616], [-4.002, 6.003, -2.616], [0.0, 2.001, -2.616], [-4.002, 4.002, -1.308], [0.0, 0.0, -1.308], [0.0, 4.002, -1.308], [-6.003, 4.002, 0.0], [2.001, 4.002, 0.0], [-2.001, 4.002, 0.0], [-2.001, 6.003, 1.549], [2.001, 2.001, 1.549], [-2.001, 2.001, 1.549], [-4.002, 2.001, 3.098], [-4.002, 6.003, 3.098], [0.0, 2.001, 3.098], [-4.002, 4.002, 4.406], [0.0, 0.0, 4.406], [0.0, 4.002, 4.406], [-6.002, 4.004, 5.717], [2.004, 3.995, 5.71], [-2.002, 3.99, 5.714], [-2.007, 5.997, 7.259], [-2.0, 1.988, 7.267], [-5.999, 6.006, 7.271], [-0.007, 5.98, 8.81], [0.0, 2.002, 8.822], [-3.997, 5.99, 8.825], [-3.999, 3.97, 10.113], [-7.993, 4.006, 10.12], [-0.014, 3.996, 10.144], [2.012, 4.011, 11.42], [-5.981, 3.959, 11.447], [-2.035, 3.984, 11.467], [-5.832, 5.994, 12.95], [-2.023, 1.981, 13.049], [-2.124, 5.981, 13.072], [0.13, 2.02, 14.973], [-4.087, 6.86, 15.109], [-0.057, 5.321, 14.994], [-5.615, 5.278, 17.319], [-3.111, 3.102, 17.269], [-2.198, 6.127, 17.332], [0.029, 3.696, 17.527], [-0.965, 0.607, 17.512], [-3.85, 4.902, 19.987], [-7.135, 4.056, 19.992], [1.664, 3.18, 20.217], [-1.587, 2.455, 20.185], [-0.655, 5.674, 20.075], [-5.254, 3.515, 22.642], [-4.435, 6.612, 22.792], [0.271, 1.802, 22.832], [-2.876, 1.03, 22.948], [-2.001, 4.302, 22.822]]}, "structure_relaxed_in_r2scan": {"lattice_angstrom": [[4.002, 4.002, 0.0], [-8.004, 4.002, 0.0], [-2.872, -2.479, 39.987]], "species": ["In", "In", "In", "In", "In", "In", "In", "In", "In", "In", "In", "P", "P", "P", "Ga", "Ga", "Ga", "P", "P", "P", "In", "In", "In", "P", "P", "P", "Ga", "Ga", "Ga", "P", "P", "P", "In", "In", "In", "P", "P", "P", "Ga", "Ga", "Ga", "P", "P", "P", "In", "In", "In", "P", "P", "P", "Ga", "Ga", "Ga", "P", "P", "P", "In", "In", "In", "In", "In", "In", "In", "In", "In", "In", "In", "In", "In", "In", "In", "In", "In", "In", "In", "In", "In"], "cartesian_positions_angstrom": [[-0.578, 5.086, -14.42], [1.887, 2.21, -14.245], [-3.657, 4.087, -14.422], [-3.128, 7.165, -14.264], [-1.22, 1.702, -14.241], [1.151, 4.048, -12.023], [-5.285, 4.036, -11.916], [-1.996, 3.898, -11.905], [2.019, 2.085, -9.966], [-1.986, 6.031, -9.929], [-2.007, 1.839, -9.863], [-3.995, 6.033, -8.353], [0.029, 1.978, -8.348], [-0.01, 5.996, -8.307], [-3.997, 4.014, -7.035], [0.018, -0.001, -7.011], [-0.006, 3.99, -7.02], [-5.989, 4.006, -5.712], [2.005, 3.999, -5.718], [-2.003, 4.001, -5.717], [-2.001, 6.003, -4.164], [2.001, 2.001, -4.164], [-2.001, 2.001, -4.164], [-4.002, 2.001, -2.616], [-4.002, 6.003, -2.616], [0.0, 2.001, -2.616], [-4.002, 4.002, -1.308], [0.0, 0.0, -1.308], [0.0, 4.002, -1.308], [-6.003, 4.002, 0.0], [2.001, 4.002, 0.0], [-2.001, 4.002, 0.0], [-2.001, 6.003, 1.549], [2.001, 2.001, 1.549], [-2.001, 2.001, 1.549], [-4.002, 2.001, 3.098], [-4.002, 6.003, 3.098], [0.0, 2.001, 3.098], [-4.002, 4.002, 4.406], [0.0, 0.0, 4.406], [0.0, 4.002, 4.406], [-6.003, 4.004, 5.713], [2.002, 3.999, 5.709], [-2.002, 3.994, 5.71], [-2.006, 5.998, 7.252], [-2.002, 1.992, 7.262], [-5.997, 6.006, 7.266], [-0.009, 5.987, 8.802], [0.001, 2.001, 8.81], [-3.994, 6.002, 8.815], [-4.004, 3.983, 10.096], [-7.993, 4.01, 10.116], [-0.012, 3.995, 10.123], [2.005, 4.003, 11.4], [-5.977, 3.987, 11.436], [-2.032, 3.982, 11.434], [-5.842, 6.01, 12.976], [-2.015, 1.976, 13.012], [-2.056, 5.981, 13.017], [0.1, 1.998, 15.003], [-3.973, 6.859, 15.055], [-0.032, 5.4, 15.02], [-5.604, 5.386, 17.324], [-3.128, 3.246, 17.267], [-2.156, 6.232, 17.344], [0.041, 3.737, 17.51], [-0.961, 0.634, 17.5], [-3.928, 4.875, 20.021], [-7.171, 4.047, 20.019], [1.656, 3.178, 20.336], [-1.566, 2.431, 20.177], [-0.665, 5.629, 20.143], [-5.296, 3.518, 22.717], [-4.439, 6.604, 22.905], [0.241, 1.779, 22.93], [-2.904, 1.026, 23.016], [-2.053, 4.276, 22.811]]}}, {"contact_face": "(101)", "contact_strains_percent": [6.2, -2.4], "area_angstrom2": 80.1, "formula": "Ga20In68P40", "electron_barrier_eV": 0.94, "hole_barrier_eV": 0.79, "interface_energy_J_per_m2": 0.42, "k_mesh": [4, 4, 1], "largest_force_eV_per_angstrom": 0.05, "relaxation_settled": true, "thickest_mixed_layer_angstrom": 0.0, "contact_atoms": 43, "contact_atoms_over_3.6_angstrom_from_the_semiconductors": 32, "structure_from_the_learned_potential": {"lattice_angstrom": [[4.002, 8.004, 0.0], [-8.004, 4.002, 0.0], [-0.275, 3.974, 39.623]], "species": ["In", "In", "In", "In", "In", "In", "In", "In", "In", "In", "In", "In", "In", "In", "In", "In", "In", "In", "In", "P", "P", "P", "P", "P", "Ga", "Ga", "Ga", "Ga", "Ga", "P", "P", "P", "P", "P", "In", "In", "In", "In", "In", "P", "P", "P", "P", "P", "Ga", "Ga", "Ga", "Ga", "Ga", "P", "P", "P", "P", "P", "In", "In", "In", "In", "In", "P", "P", "P", "P", "P", "Ga", "Ga", "Ga", "Ga", "Ga", "P", "P", "P", "P", "P", "In", "In", "In", "In", "In", "P", "P", "P", "P", "P", "Ga", "Ga", "Ga", "Ga", "Ga", "P", "P", "P", "P", "P", "In", "In", "In", "In", "In", "In", "In", "In", "In", "In", "In", "In", "In", "In", "In", "In", "In", "In", "In", "In", "In", "In", "In", "In", "In", "In", "In", "In", "In", "In", "In", "In", "In", "In"], "cartesian_positions_angstrom": [[-1.275, 8.691, -14.528], [-6.508, 3.478, -14.576], [-3.48, 4.589, -14.167], [0.589, 2.467, -14.474], [-2.336, 1.647, -14.339], [-4.377, 7.55, -14.104], [2.594, 6.446, -14.266], [-0.392, 5.682, -14.326], [1.533, 4.093, -12.034], [-1.506, 3.921, -12.039], [0.633, 7.838, -11.936], [-2.419, 7.852, -11.895], [-0.356, 0.329, -11.962], [-5.326, 4.116, -11.872], [-1.993, 9.999, -10.016], [-2.018, 2.018, -9.916], [2.009, 6.014, -9.929], [-5.986, 6.143, -9.906], [-2.005, 5.853, -9.883], [-3.977, 10.024, -8.377], [-0.028, 9.993, -8.356], [0.003, 2.012, -8.34], [0.005, 5.994, -8.326], [-4.001, 6.004, -8.316], [-4.016, 3.993, -7.019], [-3.985, 8.023, -7.029], [0.004, 0.005, -7.035], [0.005, 4.001, -7.006], [0.002, 8.002, -7.025], [-6.011, 3.996, -5.715], [2.018, 4.002, -5.717], [2.006, 8.003, -5.721], [-2.007, 4.0, -5.717], [-1.992, 8.009, -5.716], [-2.001, 10.005, -4.164], [-6.003, 6.003, -4.164], [2.001, 6.003, -4.164], [-2.001, 2.001, -4.164], [-2.001, 6.003, -4.164], [0.0, 10.005, -2.616], [-4.002, 6.003, -2.616], [-4.002, 10.005, -2.616], [0.0, 2.001, -2.616], [0.0, 6.003, -2.616], [-4.002, 4.002, -1.308], [-4.002, 8.004, -1.308], [0.0, 0.0, -1.308], [0.0, 4.002, -1.308], [0.0, 8.004, -1.308], [-6.003, 4.002, 0.0], [2.001, 4.002, 0.0], [2.001, 8.004, 0.0], [-2.001, 4.002, 0.0], [-2.001, 8.004, 0.0], [-2.001, 10.005, 1.549], [-6.003, 6.003, 1.549], [2.001, 6.003, 1.549], [-2.001, 2.001, 1.549], [-2.001, 6.003, 1.549], [0.0, 10.005, 3.098], [-4.002, 6.003, 3.098], [-4.002, 10.005, 3.098], [0.0, 2.001, 3.098], [0.0, 6.003, 3.098], [-4.002, 4.002, 4.406], [-4.002, 8.004, 4.406], [0.0, 0.0, 4.406], [0.0, 4.002, 4.406], [0.0, 8.004, 4.406], [-6.002, 3.995, 5.711], [2.001, 3.996, 5.713], [2.002, 7.999, 5.711], [-1.999, 3.997, 5.713], [-2.002, 7.999, 5.712], [-6.012, 5.995, 7.26], [-2.001, 5.999, 7.26], [2.005, 6.0, 7.26], [-2.004, 1.997, 7.264], [-2.002, 10.0, 7.266], [-4.008, 5.996, 8.804], [0.003, 5.991, 8.806], [-0.004, 1.98, 8.819], [-4.003, 10.003, 8.82], [-0.002, 9.993, 8.818], [-4.004, 7.993, 10.112], [0.002, 3.989, 10.109], [-0.006, -0.011, 10.149], [0.016, 7.984, 10.121], [-4.02, 4.002, 10.113], [-6.001, 7.992, 11.419], [-1.985, 7.994, 11.418], [-2.019, 3.977, 11.406], [-6.008, 3.993, 11.468], [2.001, 7.973, 11.482], [2.042, 5.954, 13.052], [-6.072, 6.011, 13.027], [-1.916, 9.977, 13.011], [-1.966, 5.979, 12.958], [-2.128, 2.0, 13.005], [-0.027, 5.535, 15.013], [-3.972, 6.38, 14.968], [-0.12, 2.562, 15.007], [-3.907, 9.414, 15.054], [-0.031, 10.061, 15.202], [-3.78, 4.21, 17.114], [0.118, 7.774, 16.954], [-1.157, 1.015, 17.308], [-2.662, 10.983, 17.299], [-6.101, 6.352, 17.233], [2.285, 5.582, 17.489], [-0.881, 4.473, 17.692], [-2.8, 7.521, 17.472], [-4.355, 8.439, 20.047], [-5.285, 4.748, 19.852], [-1.345, 9.468, 19.711], [0.542, 6.908, 19.917], [0.716, 3.249, 19.976], [-8.348, 3.671, 19.993], [-2.394, 5.812, 20.203], [-2.386, 2.326, 19.892], [-4.436, 6.707, 22.755], [-5.044, 3.089, 22.472], [-1.476, 7.786, 22.674], [1.037, 5.115, 22.402], [-7.5, 5.493, 22.595], [-4.016, 10.153, 22.785], [-2.001, 3.956, 22.646], [-2.472, 0.564, 22.742]]}, "structure_relaxed_in_r2scan": {"lattice_angstrom": [[4.002, 8.004, 0.0], [-8.004, 4.002, 0.0], [-1.483, 3.253, 39.983]], "species": ["In", "In", "In", "In", "In", "In", "In", "In", "In", "In", "In", "In", "In", "In", "In", "In", "In", "In", "In", "P", "P", "P", "P", "P", "Ga", "Ga", "Ga", "Ga", "Ga", "P", "P", "P", "P", "P", "In", "In", "In", "In", "In", "P", "P", "P", "P", "P", "Ga", "Ga", "Ga", "Ga", "Ga", "P", "P", "P", "P", "P", "In", "In", "In", "In", "In", "P", "P", "P", "P", "P", "Ga", "Ga", "Ga", "Ga", "Ga", "P", "P", "P", "P", "P", "In", "In", "In", "In", "In", "P", "P", "P", "P", "P", "Ga", "Ga", "Ga", "Ga", "Ga", "P", "P", "P", "P", "P", "In", "In", "In", "In", "In", "In", "In", "In", "In", "In", "In", "In", "In", "In", "In", "In", "In", "In", "In", "In", "In", "In", "In", "In", "In", "In", "In", "In", "In", "In", "In", "In", "In", "In"], "cartesian_positions_angstrom": [[-1.164, 8.9, -14.646], [-6.518, 3.605, -14.761], [-3.644, 4.803, -14.282], [0.748, 2.755, -14.943], [-2.305, 1.949, -14.673], [-4.185, 7.755, -13.948], [2.596, 6.541, -14.404], [-0.416, 5.765, -14.177], [1.39, 3.943, -12.078], [-1.806, 3.941, -12.012], [1.041, 7.819, -11.995], [-1.99, 7.91, -11.953], [-0.177, 1.048, -12.44], [-5.253, 3.965, -11.891], [-2.0, 9.97, -9.929], [-2.062, 1.889, -9.922], [1.958, 5.917, -9.955], [-6.016, 6.051, -9.913], [-2.015, 5.909, -9.874], [-4.028, 9.988, -8.384], [-0.031, 9.973, -8.305], [-0.033, 1.961, -8.35], [-0.008, 5.964, -8.309], [-4.026, 5.99, -8.32], [-4.026, 3.982, -7.01], [-4.012, 8.0, -7.03], [-0.022, -0.026, -7.037], [-0.021, 3.965, -7.019], [-0.012, 7.969, -7.005], [-6.029, 3.994, -5.718], [1.991, 3.996, -5.72], [1.994, 7.996, -5.711], [-2.019, 3.995, -5.712], [-2.017, 8.003, -5.714], [-2.001, 10.005, -4.164], [-6.003, 6.003, -4.164], [2.001, 6.003, -4.164], [-2.001, 2.001, -4.164], [-2.001, 6.003, -4.164], [0.0, 10.005, -2.616], [-4.002, 6.003, -2.616], [-4.002, 10.005, -2.616], [0.0, 2.001, -2.616], [0.0, 6.003, -2.616], [-4.002, 4.002, -1.308], [-4.002, 8.004, -1.308], [0.0, 0.0, -1.308], [0.0, 4.002, -1.308], [0.0, 8.004, -1.308], [-6.003, 4.002, 0.0], [2.001, 4.002, 0.0], [2.001, 8.004, 0.0], [-2.001, 4.002, 0.0], [-2.001, 8.004, 0.0], [-2.001, 10.005, 1.549], [-6.003, 6.003, 1.549], [2.001, 6.003, 1.549], [-2.001, 2.001, 1.549], [-2.001, 6.003, 1.549], [0.0, 10.005, 3.098], [-4.002, 6.003, 3.098], [-4.002, 10.005, 3.098], [0.0, 2.001, 3.098], [0.0, 6.003, 3.098], [-4.002, 4.002, 4.406], [-4.002, 8.004, 4.406], [0.0, 0.0, 4.406], [0.0, 4.002, 4.406], [0.0, 8.004, 4.406], [-6.0, 4.009, 5.71], [2.004, 4.012, 5.707], [2.003, 8.018, 5.71], [-1.998, 4.014, 5.709], [-2.0, 8.017, 5.71], [-5.998, 6.012, 7.254], [-1.991, 6.016, 7.256], [2.019, 6.014, 7.255], [-1.996, 2.017, 7.261], [-1.99, 10.015, 7.266], [-3.995, 6.018, 8.8], [0.017, 6.024, 8.795], [0.008, 2.016, 8.805], [-3.99, 10.021, 8.814], [0.011, 10.028, 8.82], [-3.995, 8.011, 10.112], [0.013, 4.026, 10.098], [0.01, 0.02, 10.115], [0.023, 8.014, 10.109], [-4.002, 4.034, 10.121], [-5.998, 8.025, 11.404], [-1.972, 8.013, 11.405], [-1.991, 4.026, 11.407], [-6.01, 4.039, 11.447], [2.026, 8.014, 11.444], [2.115, 6.01, 13.014], [-6.066, 6.05, 13.023], [-1.926, 10.018, 12.976], [-1.915, 6.021, 12.991], [-2.029, 2.03, 12.988], [0.084, 5.648, 15.058], [-3.976, 6.326, 14.996], [-0.09, 2.626, 15.103], [-3.866, 9.332, 15.034], [0.02, 10.085, 15.126], [-3.957, 4.196, 17.116], [0.044, 7.867, 17.06], [-1.164, 0.973, 17.336], [-2.754, 10.93, 17.338], [-6.109, 6.367, 17.383], [2.208, 5.591, 17.436], [-1.058, 4.408, 17.607], [-2.925, 7.553, 17.579], [-4.392, 8.539, 20.147], [-5.052, 4.782, 19.976], [-1.391, 9.483, 19.804], [0.65, 6.946, 19.975], [0.642, 3.454, 19.972], [-8.206, 3.634, 20.112], [-2.229, 5.85, 20.548], [-2.392, 2.288, 19.956], [-4.638, 6.888, 22.788], [-5.097, 3.087, 22.741], [-1.638, 7.961, 22.774], [0.874, 5.084, 22.58], [-7.401, 5.495, 22.423], [-4.201, 10.182, 23.251], [-2.069, 3.706, 22.829], [-2.488, 0.398, 22.759]]}}, {"contact_face": "(211)", "contact_strains_percent": [2.3, -0.5], "area_angstrom2": 96.1, "formula": "Ga24In78P48", "electron_barrier_eV": 0.96, "hole_barrier_eV": 0.77, "interface_energy_J_per_m2": 0.44, "k_mesh": [4, 2, 1], "largest_force_eV_per_angstrom": 0.072, "relaxation_settled": true, "thickest_mixed_layer_angstrom": 0.0, "contact_atoms": 47, "contact_atoms_over_3.6_angstrom_from_the_semiconductors": 30, "structure_from_the_learned_potential": {"lattice_angstrom": [[-8.004, 0.0, 0.0], [-4.002, -12.006, 0.0], [1.114, -3.942, 38.53]], "species": ["In", "In", "In", "In", "In", "In", "In", "In", "In", "In", "In", "In", "In", "In", "In", "In", "In", "In", "In", "In", "In", "P", "P", "P", "P", "P", "P", "Ga", "Ga", "Ga", "Ga", "Ga", "Ga", "P", "P", "P", "P", "P", "P", "In", "In", "In", "In", "In", "In", "P", "P", "P", "P", "P", "P", "Ga", "Ga", "Ga", "Ga", "Ga", "Ga", "P", "P", "P", "P", "P", "P", "In", "In", "In", "In", "In", "In", "P", "P", "P", "P", "P", "P", "Ga", "Ga", "Ga", "Ga", "Ga", "Ga", "P", "P", "P", "P", "P", "P", "In", "In", "In", "In", "In", "In", "P", "P", "P", "P", "P", "P", "Ga", "Ga", "Ga", "Ga", "Ga", "Ga", "P", "P", "P", "P", "P", "P", "In", "In", "In", "In", "In", "In", "In", "In", "In", "In", "In", "In", "In", "In", "In", "In", "In", "In", "In", "In", "In", "In", "In", "In", "In", "In", "In", "In", "In", "In", "In", "In", "In", "In", "In", "In", "In", "In", "In"], "cartesian_positions_angstrom": [[-10.054, -6.971, -14.807], [-5.157, -11.644, -14.694], [-4.251, -4.125, -14.556], [-7.438, -8.958, -14.54], [-6.783, -2.029, -14.462], [-8.2, -11.776, -13.542], [-7.899, -5.497, -13.15], [-1.798, -3.04, -12.93], [-3.619, -9.286, -13.184], [-3.748, -6.126, -12.34], [-6.792, -0.062, -12.094], [-6.146, -8.047, -11.977], [-5.849, -3.749, -11.962], [-1.816, -0.222, -11.784], [-9.234, -7.932, -11.668], [-9.972, -10.229, -9.933], [-1.98, -2.504, -9.866], [-2.046, -5.446, -9.922], [-6.003, -10.032, -9.908], [-6.003, -5.964, -9.886], [-5.992, -1.799, -9.852], [-8.05, -5.986, -8.373], [-3.983, -9.992, -8.366], [-8.007, -2.01, -8.323], [-7.993, -10.038, -8.332], [-3.976, -1.988, -8.335], [-3.997, -5.975, -8.32], [-8.02, -8.005, -7.055], [-7.99, -4.002, -7.011], [-3.991, -7.995, -7.04], [-4.036, -3.988, -7.006], [-7.967, -12.008, -7.005], [-0.002, 0.01, -7.036], [-10.002, -8.004, -5.721], [-2.009, -4.001, -5.719], [-6.009, -8.003, -5.738], [-6.014, -4.004, -5.695], [-9.995, -12.01, -5.724], [-5.979, -12.004, -5.702], [-10.005, -10.005, -4.164], [-2.001, -6.003, -4.164], [-6.003, -10.005, -4.164], [-6.003, -6.003, -4.164], [-6.003, -2.001, -4.164], [-2.001, -2.001, -4.164], [-8.004, -10.005, -2.616], [-8.004, -6.003, -2.616], [-4.002, -10.005, -2.616], [-4.002, -6.003, -2.616], [-4.002, -2.001, -2.616], [-8.004, -2.001, -2.616], [-8.004, -8.004, -1.308], [-8.004, -4.002, -1.308], [-4.002, -8.004, -1.308], [-4.002, -4.002, -1.308], [-8.004, -12.006, -1.308], [0.0, 0.0, -1.308], [-10.005, -8.004, 0.0], [-2.001, -4.002, 0.0], [-6.003, -8.004, 0.0], [-6.003, -4.002, 0.0], [-10.005, -12.006, 0.0], [-6.003, -12.006, 0.0], [-10.005, -10.005, 1.549], [-2.001, -6.003, 1.549], [-6.003, -10.005, 1.549], [-6.003, -6.003, 1.549], [-6.003, -2.001, 1.549], [-2.001, -2.001, 1.549], [-8.004, -10.005, 3.098], [-8.004, -6.003, 3.098], [-4.002, -10.005, 3.098], [-4.002, -6.003, 3.098], [-4.002, -2.001, 3.098], [-8.004, -2.001, 3.098], [-8.004, -8.004, 4.406], [-8.004, -4.002, 4.406], [-4.002, -8.004, 4.406], [-4.002, -4.002, 4.406], [-8.004, -12.006, 4.406], [0.0, 0.0, 4.406], [-10.004, -8.011, 5.711], [-2.0, -4.01, 5.71], [-6.003, -8.01, 5.705], [-6.002, -4.007, 5.71], [-10.005, -12.004, 5.711], [-6.003, -12.01, 5.712], [-6.026, -6.012, 7.259], [-5.983, -2.0, 7.263], [-2.027, -2.008, 7.266], [-5.987, -10.006, 7.266], [-9.981, -6.01, 7.267], [-10.028, -10.007, 7.276], [-8.006, -2.006, 8.774], [-4.006, -6.02, 8.77], [-8.003, -10.012, 8.792], [-7.999, -6.016, 8.85], [-4.007, -2.006, 8.85], [-4.012, -10.013, 8.855], [-7.994, -3.962, 10.118], [-4.011, -4.068, 10.113], [-4.013, -7.964, 10.133], [-7.993, -8.059, 10.142], [-8.007, -0.059, 10.13], [-7.999, -11.964, 10.141], [-1.998, -4.018, 11.401], [-6.004, -4.03, 11.448], [-10.011, -8.019, 11.446], [-5.997, -8.016, 11.466], [-6.01, -0.022, 11.434], [-1.989, -0.006, 11.469], [-9.767, -6.002, 12.978], [-6.491, -6.022, 13.019], [-2.483, -2.039, 12.938], [-10.347, -10.033, 12.979], [-5.503, -2.016, 12.966], [-5.618, -10.008, 13.037], [-4.079, -5.704, 14.722], [-7.944, -2.447, 14.638], [-7.999, -10.038, 14.711], [-3.811, -10.156, 15.595], [-8.355, -5.518, 15.561], [-5.278, -0.661, 15.747], [-5.993, -7.84, 15.855], [-2.8, -3.071, 15.732], [-9.23, -8.341, 16.883], [-5.862, -3.776, 16.657], [-0.216, -0.851, 17.142], [-6.707, -10.937, 17.228], [-3.202, -6.031, 17.502], [-9.814, -11.094, 18.544], [-8.951, -3.845, 18.369], [-4.269, -8.823, 18.494], [-3.596, -1.734, 18.345], [-6.62, -6.307, 18.453], [-6.546, -2.113, 19.662], [-9.492, -6.938, 19.906], [-4.945, -11.65, 19.884], [-4.193, -4.44, 19.897], [-7.292, -9.277, 19.807], [-7.253, -4.897, 21.212], [-10.499, -9.656, 21.278], [-1.758, -2.524, 21.143], [-4.902, -7.296, 21.242], [-4.004, -0.142, 21.084], [-7.929, -7.866, 22.626], [-7.322, -0.682, 22.407], [-2.483, -5.434, 22.486], [-5.453, -10.167, 22.675], [-4.873, -2.876, 22.601]]}, "structure_relaxed_in_r2scan": {"lattice_angstrom": [[-8.004, 0.0, 0.0], [-4.002, -12.006, 0.0], [0.437, -4.146, 38.61]], "species": ["In", "In", "In", "In", "In", "In", "In", "In", "In", "In", "In", "In", "In", "In", "In", "In", "In", "In", "In", "In", "In", "P", "P", "P", "P", "P", "P", "Ga", "Ga", "Ga", "Ga", "Ga", "Ga", "P", "P", "P", "P", "P", "P", "In", "In", "In", "In", "In", "In", "P", "P", "P", "P", "P", "P", "Ga", "Ga", "Ga", "Ga", "Ga", "Ga", "P", "P", "P", "P", "P", "P", "In", "In", "In", "In", "In", "In", "P", "P", "P", "P", "P", "P", "Ga", "Ga", "Ga", "Ga", "Ga", "Ga", "P", "P", "P", "P", "P", "P", "In", "In", "In", "In", "In", "In", "P", "P", "P", "P", "P", "P", "Ga", "Ga", "Ga", "Ga", "Ga", "Ga", "P", "P", "P", "P", "P", "P", "In", "In", "In", "In", "In", "In", "In", "In", "In", "In", "In", "In", "In", "In", "In", "In", "In", "In", "In", "In", "In", "In", "In", "In", "In", "In", "In", "In", "In", "In", "In", "In", "In", "In", "In", "In", "In", "In", "In"], "cartesian_positions_angstrom": [[-9.932, -7.024, -14.812], [-5.237, -11.863, -14.676], [-3.667, -3.626, -14.404], [-6.987, -9.021, -14.629], [-6.429, -1.953, -14.555], [-8.211, -11.606, -13.496], [-7.836, -5.672, -13.124], [-1.19, -2.956, -12.878], [-3.78, -9.373, -13.254], [-3.784, -6.068, -12.494], [-6.744, -0.109, -12.062], [-6.167, -8.02, -11.915], [-5.863, -3.684, -12.066], [-1.868, -0.228, -11.721], [-9.359, -7.952, -11.754], [-9.994, -10.168, -9.943], [-1.999, -2.573, -9.894], [-2.052, -5.5, -9.986], [-6.016, -10.035, -9.88], [-6.001, -5.875, -9.892], [-6.039, -1.898, -9.811], [-8.061, -5.982, -8.394], [-3.992, -9.994, -8.35], [-8.059, -2.021, -8.304], [-8.02, -10.045, -8.328], [-3.981, -2.01, -8.344], [-3.988, -5.983, -8.338], [-8.029, -7.998, -7.066], [-8.008, -4.016, -7.009], [-4.005, -7.99, -7.039], [-4.039, -4.006, -7.012], [-7.987, -12.025, -7.013], [-0.021, 0.005, -7.032], [-10.011, -8.0, -5.725], [-2.02, -4.004, -5.714], [-6.021, -8.001, -5.74], [-6.02, -4.006, -5.698], [-10.01, -12.014, -5.726], [-6.0, -12.004, -5.703], [-10.005, -10.005, -4.164], [-2.001, -6.003, -4.164], [-6.003, -10.005, -4.164], [-6.003, -6.003, -4.164], [-6.003, -2.001, -4.164], [-2.001, -2.001, -4.164], [-8.004, -10.005, -2.616], [-8.004, -6.003, -2.616], [-4.002, -10.005, -2.616], [-4.002, -6.003, -2.616], [-4.002, -2.001, -2.616], [-8.004, -2.001, -2.616], [-8.004, -8.004, -1.308], [-8.004, -4.002, -1.308], [-4.002, -8.004, -1.308], [-4.002, -4.002, -1.308], [-8.004, -12.006, -1.308], [0.0, 0.0, -1.308], [-10.005, -8.004, 0.0], [-2.001, -4.002, 0.0], [-6.003, -8.004, 0.0], [-6.003, -4.002, 0.0], [-10.005, -12.006, 0.0], [-6.003, -12.006, 0.0], [-10.005, -10.005, 1.549], [-2.001, -6.003, 1.549], [-6.003, -10.005, 1.549], [-6.003, -6.003, 1.549], [-6.003, -2.001, 1.549], [-2.001, -2.001, 1.549], [-8.004, -10.005, 3.098], [-8.004, -6.003, 3.098], [-4.002, -10.005, 3.098], [-4.002, -6.003, 3.098], [-4.002, -2.001, 3.098], [-8.004, -2.001, 3.098], [-8.004, -8.004, 4.406], [-8.004, -4.002, 4.406], [-4.002, -8.004, 4.406], [-4.002, -4.002, 4.406], [-8.004, -12.006, 4.406], [0.0, 0.0, 4.406], [-10.002, -8.01, 5.717], [-1.999, -4.007, 5.716], [-6.002, -8.012, 5.713], [-6.002, -4.009, 5.711], [-10.003, -12.008, 5.715], [-6.002, -12.017, 5.722], [-6.006, -6.012, 7.26], [-5.982, -2.009, 7.257], [-2.004, -2.014, 7.279], [-5.983, -10.011, 7.267], [-9.977, -6.007, 7.267], [-10.003, -10.01, 7.272], [-7.982, -2.033, 8.802], [-3.992, -6.022, 8.787], [-7.99, -9.997, 8.811], [-7.986, -6.003, 8.842], [-4.004, -2.014, 8.835], [-3.992, -10.036, 8.837], [-7.973, -3.994, 10.157], [-3.992, -4.051, 10.118], [-3.982, -8.004, 10.105], [-7.982, -8.013, 10.136], [-7.981, -0.064, 10.124], [-8.005, -11.986, 10.119], [-1.992, -4.007, 11.416], [-5.967, -4.027, 11.487], [-9.996, -8.013, 11.442], [-5.965, -8.004, 11.438], [-5.994, -0.022, 11.441], [-1.988, -0.068, 11.418], [-10.043, -6.0, 12.988], [-6.017, -6.044, 13.087], [-2.402, -2.037, 13.01], [-10.169, -10.021, 13.003], [-5.505, -1.998, 13.014], [-5.875, -10.054, 12.928], [-3.883, -5.594, 15.166], [-7.956, -2.503, 14.749], [-7.96, -10.095, 14.905], [-4.079, -10.059, 15.279], [-8.202, -5.553, 15.278], [-5.364, -0.69, 15.779], [-6.05, -7.684, 15.914], [-2.975, -2.742, 15.86], [-9.002, -8.533, 17.154], [-5.866, -3.848, 16.77], [-0.017, -0.434, 17.106], [-6.824, -11.452, 17.281], [-2.556, -5.978, 17.768], [-9.686, -11.133, 18.862], [-8.817, -3.45, 17.902], [-4.056, -8.732, 18.115], [-3.978, -1.854, 18.78], [-7.14, -6.205, 18.418], [-6.9, -2.017, 19.826], [-9.442, -6.616, 20.548], [-4.854, -11.234, 19.879], [-4.584, -4.789, 19.631], [-7.229, -9.177, 19.736], [-7.12, -4.744, 21.546], [-10.491, -9.515, 21.398], [-1.923, -2.756, 20.902], [-4.912, -7.612, 21.176], [-3.604, 0.112, 21.334], [-7.87, -8.273, 22.716], [-7.91, -0.676, 22.393], [-3.326, -5.136, 22.427], [-5.237, -10.103, 23.379], [-5.254, -2.428, 22.742]]}}], "notes_on_the_results": {"notes": ["in cell 4 the thin contact has sheared, changed its structure or lost its order, as most atoms in its middle have left its crystal's sites, and the interface energy includes what that gained", "the learned potential has this contact's own cell up to 4% from r²SCAN's, so its choice of cells, and the strain energy that the interface energy rests on, are less sure", "along (001) this ordered alloy is a stack of pure planes, and the search tried only three of each face's four endings, so which parent compound's layer meets the contact, and a surplus of up to a plane, may come from that limit or from only a slight preference"]}, "run_times": ["structure search with the learned potential PET-MAD, 6 runs (77 to 150 atoms): 285 to 714 s each on 16 vCPUs (AMD EPYC, Intel Xeon).", "r²SCAN relaxation in our DFT code, 4 runs (77 to 150 atoms): 130 to 573 s each on 16 vCPUs (AMD EPYC).", "r²SCAN single point in our DFT code (77 atoms): 267 s on 16 vCPUs (AMD EPYC).", "r²SCAN single point in our DFT code, 3 runs (77 to 150 atoms): 80 to 222 s each on 16 vCPUs (AMD EPYC)."]}